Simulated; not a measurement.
{"formula": "Rb2ThF6", "space_group": "P-62m", "property": "Bader charges", "method": {"name": "r²SCAN, with Bader's analysis of the density", "program": "our DFT code", "known_error": "In our tests on over 100 crystals, our DFT code's and VASP's mean charges of an element differed by 0.01 e in the median, and by about 0.3 e at most, in perchlorates, where our DFT code's match a calculation with all the electrons."}, "notes": ["A Bader charge is not an oxidation state: in a salt it's usually smaller, and in an alloy it also counts how the atoms share the space.", "Our own script averages the atoms' charges, and gives any maximum of the density on a bond between two like atoms of a non-metal or metalloid to those atoms.", "The values leave out spin–orbit coupling.", "The remaining notes are on the crystal's structure and ground state.", "The gap of a halide in r²SCAN is typically 25 to 35% too narrow, by our tests."], "values": {"mean_charges_e": {"Rb": 0.91, "Th": 3.03, "F": -0.81}, "mean_basin_volumes_Å3": {"Rb": 24.5, "Th": 16.7, "F": 15.1}}, "structure": {"cell": {"a": 6.854, "c": 3.837}, "sites": [["Rb", "2c", "1/3", "2/3", 0], ["Th", "1b", 0, 0, 0.5], ["F", "3f", 0.2201, 0, 0], ["F", "3g", 0.6657, 0, 0.5]], "relaxed_in": "r²SCAN", "starting_structure": "a measured one from the Crystallography Open Database"}, "ground_state": {"method": "r²SCAN", "program": "our DFT code", "energy_above_hull_meV_per_atom": 0, "magnetic_order": "none"}, "run_times": {"this_property": ["Our DFT code, r²SCAN single point with Bader charges (9 atoms, 360 k-points): 7 s on 4 vCPUs (AMD EPYC)."]}}